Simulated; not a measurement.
{"formula": "EuP5O14", "space_group": "P2_1/c", "property": "electric field gradients and quadrupole couplings", "method": {"name": "r²SCAN", "program": "dft", "known_error": "In our tests on 74 crystals, none a known magnet or with a U, 83 quadrupole couplings lay typically 10% from the measured ones, but small ones can be far off, and in four salts with nearly degenerate d orbitals Fe's Mössbauer splittings were mostly 1.6 to 3 times too large."}, "notes": ["The gradients are for atoms at rest. Vzz is the tensor's principal value of largest size. A coupling is the size of eQVzz/h, for the isotope's tabulated quadrupole moment Q (Stone, IAEA, INDC(NDS)-0833, 2021). A site's number counts its element's sites in the structure's order.", "Spin–orbit coupling is left out, which can move the gradients at and beside Eu. In our tests it moved some heavy elements' by next to nothing, and Bi's in Bi₂Se₃ by over half.", "The gradients are those of the magnetic state, whose order, uneven filling of the orbitals or slight distortion can give a site a gradient or an asymmetry that the structure's symmetry forbids. Where it makes a site's atoms differ, the largest is given. An NQR line leaves out the hyperfine field of that order, which would split it.", "The remaining notes are on the crystal's structure and ground state.", "r²SCAN puts Eu's filled 4f levels too high, which narrows the gap of a compound of divalent Eu or closes it, and its volume can be 5% too small. It also binds trivalent Eu too weakly, by about 0.6 eV for each Eu atom beyond its usual error, in our test against measurement.", "Beside the open 4f shell of trivalent Ce, Eu or Yb, the gap in r²SCAN usually opens at the 4f levels, and was 4 to 8 times too narrow in our tests on five oxides.", "r²SCAN can choose the wrong magnetic order, or give one to a crystal that really has none."], "caution": "Some of these results are doubtful; see the notes after them.", "values": {"sites": {"Eu": {"Vzz_1e21_V_per_m2": null}, "P1": {"Vzz_1e21_V_per_m2": -8.52, "asymmetry": 0.51}, "P2": {"Vzz_1e21_V_per_m2": -8.7, "asymmetry": 0.48}, "P3": {"Vzz_1e21_V_per_m2": -5.2, "asymmetry": 0.2}, "P4": {"Vzz_1e21_V_per_m2": -5.3, "asymmetry": 0.24}, "P5": {"Vzz_1e21_V_per_m2": -9.29, "asymmetry": 0.6}, "O1": {"Vzz_1e21_V_per_m2": 8.38, "asymmetry": 0.25, "Vzz_axis": "towards a neighbouring P", "isotope": "17O", "quadrupole_coupling_size_MHz": 5.19, "highest_NQR_line_MHz": 1.54}, "O2": {"Vzz_1e21_V_per_m2": 8.66, "asymmetry": 0.09, "Vzz_axis": "towards a neighbouring P", "isotope": "17O", "quadrupole_coupling_size_MHz": 5.36, "highest_NQR_line_MHz": 1.61}, "O3": {"Vzz_1e21_V_per_m2": 13.8, "asymmetry": 0.34, "Vzz_axis": "at 21° to its shortest bond (to P)", "isotope": "17O", "quadrupole_coupling_size_MHz": 8.55, "highest_NQR_line_MHz": 2.51}, "O4": {"Vzz_1e21_V_per_m2": 8.61, "asymmetry": 0.07, "Vzz_axis": "towards a neighbouring P", "isotope": "17O", "quadrupole_coupling_size_MHz": 5.33, "highest_NQR_line_MHz": 1.6}, "O5": {"Vzz_1e21_V_per_m2": 13.5, "asymmetry": 0.38, "Vzz_axis": "at 22° to its shortest bond (to P)", "isotope": "17O", "quadrupole_coupling_size_MHz": 8.33, "highest_NQR_line_MHz": 2.43}, "O6": {"Vzz_1e21_V_per_m2": 9.05, "asymmetry": 0.07, "Vzz_axis": "towards a neighbouring P", "isotope": "17O", "quadrupole_coupling_size_MHz": 5.6, "highest_NQR_line_MHz": 1.68}, "O7": {"Vzz_1e21_V_per_m2": 8.37, "asymmetry": 0.02, "Vzz_axis": "towards a neighbouring P", "isotope": "17O", "quadrupole_coupling_size_MHz": 5.18, "highest_NQR_line_MHz": 1.55}, "O8": {"Vzz_1e21_V_per_m2": 13.5, "asymmetry": 0.42, "Vzz_axis": "at 23° to its shortest bond (to P)", "isotope": "17O", "quadrupole_coupling_size_MHz": 8.34, "highest_NQR_line_MHz": 2.42}, "O9": {"Vzz_1e21_V_per_m2": 8.35, "asymmetry": 0.01, "Vzz_axis": "towards a neighbouring P", "isotope": "17O", "quadrupole_coupling_size_MHz": 5.17, "highest_NQR_line_MHz": 1.55}, "O10": {"Vzz_1e21_V_per_m2": 13.8, "asymmetry": 0.35, "Vzz_axis": "at 23° to its shortest bond (to P)", "isotope": "17O", "quadrupole_coupling_size_MHz": 8.52, "highest_NQR_line_MHz": 2.5}, "O11": {"Vzz_1e21_V_per_m2": 14.4, "asymmetry": 0.26, "Vzz_axis": "at 18° to its shortest bond (to P)", "isotope": "17O", "quadrupole_coupling_size_MHz": 8.91, "highest_NQR_line_MHz": 2.64}, "O12": {"Vzz_1e21_V_per_m2": 14.4, "asymmetry": 0.25, "Vzz_axis": "at 19° to its shortest bond (to P)", "isotope": "17O", "quadrupole_coupling_size_MHz": 8.93, "highest_NQR_line_MHz": 2.65}, "O13": {"Vzz_1e21_V_per_m2": 8.78, "asymmetry": 0.14, "Vzz_axis": "towards a neighbouring P", "isotope": "17O", "quadrupole_coupling_size_MHz": 5.43, "highest_NQR_line_MHz": 1.62}, "O14": {"Vzz_1e21_V_per_m2": 8.71, "asymmetry": 0.13, "Vzz_axis": "towards a neighbouring P", "isotope": "17O", "quadrupole_coupling_size_MHz": 5.39, "highest_NQR_line_MHz": 1.61}}}, "structure": {"cell": {"a": 8.758, "b": 8.965, "c": 12.974, "beta": 90.61}, "sites": [["Eu", "4e", 0.2214, 0.1894, 0.0016], ["P", "4e", 0.0106, 0.5081, 0.7027], ["P", "4e", 0.1843, 0.7451, 0.4998], ["P", "4e", 0.2518, 0.5468, 0.165], ["P", "4e", 0.276, 0.5518, 0.836], ["P", "4e", 0.4915, 0.0031, 0.8272], ["O", "4e", 0.0304, 0.6865, 0.9926], ["O", "4e", 0.0839, 0.1202, 0.8517], ["O", "4e", 0.0864, 0.5673, 0.2067], ["O", "4e", 0.0884, 0.1156, 0.1495], ["O", "4e", 0.1332, 0.6015, 0.77], ["O", "4e", 0.2084, 0.5823, 0.4983], ["O", "4e", 0.267, 0.0964, 0.3827], ["O", "4e", 0.2736, 0.6936, 0.1014], ["O", "4e", 0.2799, 0.0917, 0.6084], ["O", "4e", 0.2951, 0.6847, 0.9131], ["O", "4e", 0.3596, 0.5792, 0.259], ["O", "4e", 0.4154, 0.5828, 0.7649], ["O", "4e", 0.4161, 0.1155, 0.1241], ["O", "4e", 0.4219, 0.1236, 0.8884]], "relaxed_in": "r²SCAN", "starting_structure": "a calculated one from the Materials Project"}, "ground_state": {"method": "r²SCAN", "program": "dft", "energy_above_hull_meV_per_atom": 0, "magnetic_order": "ferromagnetic", "kind_of_order_is_decided_in_this_method": false}, "notes_on_the_results": {"notes": ["In 10²¹ V/m², Vzz comes out as −8.99 (asymmetry 0.99) at Eu. That isn't given as a value, since the f shell isn't half full, and this calculation can't be relied on for which of its orbitals are filled.", "By Löwdin's projections, O11's p orbital along the axis of Vzz holds 1.47 electrons, and the two across it 1.81 each on average; O12's p orbital along the axis of Vzz holds 1.47 electrons, and the two across it 1.81 each on average; O3's p orbital along the axis of Vzz holds 1.48 electrons, and the two across it 1.80 each on average. These counts move charge from anions to cations, so they compare only between sites with like neighbours, and to about 0.03 electron. In our tests such counts followed large changes of a gradient, but not always those of about 10%.", "Where the asymmetry is near 1, Vzz's sign and axis say little.", "The remaining notes are on the crystal's structure and ground state.", "Learned potentials relaxed some other structures of this formula and put them higher, and DFT didn't calculate them, so one may still be lower.", "Its Eu has a moment of about 6 μB, which marks it as trivalent, or nearly so. The real trivalent ion has no moment in its ground state, since its orbital moment, which is left out here, cancels its spin. r²SCAN also puts its one empty majority-spin 4f level at or just above the Fermi level, which closes any real gap or makes it far too narrow.", "The magnetic order is undecided, since the lowest states are too close to rank with confidence."]}, "run_times": {"this_property": ["r²SCAN single point with electric field gradients (80 atoms, 36 k-points, spin-polarised): 5.9 min on 16 vCPUs (Intel Xeon).", "r²SCAN single point (80 atoms, 36 k-points, spin-polarised): 8.2 min on 16 vCPUs (Intel Xeon).", "Together these used 3.8 vCPU-hours."]}}